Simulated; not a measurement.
{"formula": "LaFeAsO", "space_group": "P4/nmm", "property": "relaxed structure and formation energy", "method": {"name": "r²SCAN", "program": "dft", "known_error": "On compounds other than oxides and halides in our tests, it missed measured formation enthalpies by 0.06 eV per atom and volumes by 1.6% on average. Its competing phases and elements may have used any of our builds. Put on one zero, their energies agreed within 0.13 meV per atom in nine of ten, but about one magnetic run in fifty ended in another state."}, "notes": ["The hull is built from a list of measured and predicted phases of these elements, in the same method. Most of those were relaxed by a learned potential and then loosely by DFT, which in a few left the potential's cell as it was.", "In our tests the cohesive energies of 22 transition metals missed by 0.4 eV per atom on average, and a compound carries its elements' errors in proportion.", "Its gap is called direct or indirect in the zone of the magnetic cell, which is twice as large as the crystal's primitive cell and folds its bands.", "In square sheets of Fe in tetrahedra, r²SCAN gives moments that are too large, and often a gap. Real crystals with such sheets are mostly metals, with smaller moments or, as in FeSe and LiFeAs, no magnetic order.", "r²SCAN can choose the wrong magnetic order, or give one to a crystal that really has none."], "caution": "Some of these results are doubtful; see the notes after them.", "structure": {"origin_choice": 2, "cell": {"a": 4.06, "c": 8.882}, "sites": [["La", "2c", 0.25, 0.25, 0.3616], ["Fe", "2a", 0.75, 0.25, 0], ["As", "2c", 0.25, 0.25, 0.8454], ["O", "2b", 0.75, 0.25, 0.5]], "relaxed_in": "r²SCAN", "before_relaxation": {"source": "a measured one from the Crystallography Open Database", "space_group": "P4/nmm", "origin_choice": 2, "cell": {"a": 4.035, "c": 8.741}, "sites": [["La", "2c", 0.25, 0.25, 0.3585], ["Fe", "2a", 0.75, 0.25, 0], ["As", "2c", 0.25, 0.25, 0.8488], ["O", "2b", 0.75, 0.25, 0.5]]}}, "values": {"formation_energy_eV_per_atom": -2.01, "energy_above_hull_meV_per_atom": 0, "cohesive_energy_eV_per_atom": 5.59, "band_gap_eV": 0.41, "gap_is_direct": false, "least_direct_gap_eV": 0.6, "density_g_per_cm3": 6.48, "volume_Å3_per_atom": 18.3, "magnetic_order": "antiferromagnetic", "kind_of_order_is_decided_in_this_method": true, "net_moment_μB_per_formula_unit": 0.0, "dimensions_of_bonding": 3, "is_polar": false, "nearest_neighbours_Å": {"La–O": 2.37, "Fe–As": 2.45}, "neighbours": {"La": "4 O at 2.37 Å and 4 As at 3.41 Å [LaO₄As₄ square antiprism]", "Fe": "4 As at 2.45 Å and 4 Fe at 2.87 Å [FeAs₄ tetrahedron]", "As": "4 Fe at 2.45 Å and 4 La at 3.41 Å", "O": "4 La at 2.37 Å"}, "shortest_distances_of_other_pairs_Å": {"La–La": 3.78, "La–Fe": 3.8}, "lowest_mixture_of_other_formulas": [{"formula": "La4As3O4", "space_group": "Amm2", "share_of_atoms": 0.688, "formation_energy_eV_per_atom": -2.764, "structure_is_by_analogy": true}, {"formula": "Fe14As", "space_group": "P-1", "share_of_atoms": 0.216, "formation_energy_eV_per_atom": -0.029, "structure_is_from": "our own calculations"}, {"formula": "FeAs", "space_group": "Pnma", "share_of_atoms": 0.096, "formation_energy_eV_per_atom": -0.105, "structure_is_from": "the Materials Project"}], "energy_above_that_mixture_meV_per_atom": -93}, "measured": ["Measured at an unlisted temperature: a = 4.035 Å and c = 8.741 Å (Kamihara et al., Journal of the American Chemical Society, 2008; COD 4107570). The relaxed volume is 2.9% larger. In the measured cell, the relaxed fractional coordinates put every atom within 0.03 Å of its measured place.", "The measured magnetic order is antiferromagnetic, in stripes that alternate along c, at 2 K, by neutron diffraction, on a powder (Qureshi et al., arXiv:1002.4326, 2010).", "The measured ordered moment of its Fe atoms is 0.63 μB, in the low-temperature orthorhombic phase, at 2 K, by neutron diffraction, on a powder (Qureshi et al., arXiv:1002.4326, 2010).", "The measured Néel temperature is 140 K, in the orthorhombic low-temperature phase, by neutron diffraction, on a single crystal (Li et al., arXiv:1007.2197, 2010).", "The measured direction of the moments is along [110], in tetragonal axes, though the ordered crystal is orthorhombic, at 9.5 K, by neutron diffraction (Li et al., arXiv:1007.2197, 2010).", "The measured bulk modulus is 100 GPa, at room temperature, by x-ray diffraction under pressure, on a powder (Kobayashi et al., Scientific Reports, 2016).", "The measured Debye temperature is 320 K, in the orthorhombic, antiferromagnetic phase, from the low-temperature heat capacity, on single crystals (McElroy et al., arXiv:1308.1885, 2013).", "The measured highest infrared-active phonon that isn't an LO mode is 438 cm⁻¹, by far-infrared reflectivity, on a polycrystal (quoted by Hu et al., arXiv:0902.0435, 2009).", "The measured plasma energy is 1.29 eV, in the basal plane, at 300 K, from a fit to optical conductivity, on a single crystal (Chen et al., arXiv:0910.1318, 2009).", "The measured Sommerfeld coefficient is 2.66 mJ/K² per mole of formula units, in the orthorhombic, antiferromagnetic phase, at a low temperature, by relaxation calorimetry, on single crystals (McElroy et al., arXiv:1308.1885, 2013).", "The measured hyperfine field of its As atoms is 1.6 T, at 8 K, by zero-field NMR (Moroni et al., arXiv:1612.00610, 2016).", "The measured hyperfine field of its Fe atoms is 4.86 T, in the orthorhombic phase that forms on cooling, at a low temperature, by Mössbauer spectroscopy, on a powder (Klauss et al., arXiv:0805.0264, 2008).", "The measured hyperfine field of its La atoms is 0.25 T, in the slightly orthorhombic low-temperature phase (quoted by Grafe et al., arXiv:0811.4508, 2008).", "The measured isomer shift of its Fe atoms is 0.44 ± 0.03 mm/s, against α-iron, at 298 K, by Mössbauer spectroscopy, on a polycrystal (Kitao et al., arXiv:0805.0041, 2008).", "A real order can be non-collinear, or repeat over a longer distance than any of the few arrangements that are calculated.", "An ordered moment that is measured by neutrons includes the orbital part, and in an antiferromagnet is lowered by zero-point fluctuations of the spins, while a calculated one is the spin within a sphere.", "Measured: volume 17.79 Å³/atom (diffraction)."], "notes_on_the_results": {"notes": ["DFT reaches this structure both by itself and after a learned potential has taken the relaxation's first steps. No distortion of lower symmetry was looked for, except any that an order of spins or orbitals brings, so the crystal may be unstable against one.", "Through its 4 As and 4 O, La shares faces with 4 La, edges with 4 La and 4 Fe, and corners with 4 La and 8 Fe. Through its 4 As, Fe shares edges with 4 La and 4 Fe, and corners with 8 La and 4 Fe (Fe–As–Fe 112°).", "The formation energy is relative to double hcp La, ferromagnetic bcc Fe, black As (not its usual form) and O₂ molecules.", "No other structure of this formula was found to lie lower.", "The relaxed crystal is itself among the listed phases, and the Materials Project or the COD lists a sample in its space group.", "In its magnetic order, a distortion strains the crystal by up to 1.1%, which is averaged out in the structure that is given."]}, "run_times": {"relaxation_and_ground_state": ["r²SCAN single point, 10 runs (8 atoms): from 9 s (294 k-points, light settings) to 25 s (576 k-points, spin-polarised) on 4 vCPUs (AMD EPYC), summing to 2.4 min.", "r²SCAN single point, 10 runs (spin-polarised): from 7 s (16 atoms, 196 k-points, light settings) to 36 s (32 atoms, 128 k-points, light settings) on 16 vCPUs (AMD EPYC), summing to 2.2 min.", "r²SCAN relaxation, 3 runs (spin-polarised): from 7 s (8 atoms, 256 k-points, 3 steps) to 25 s (8 atoms, 294 k-points, 11 steps) on 16 vCPUs (AMD EPYC), summing to 46 s.", "r²SCAN relaxation, 3 runs (8 atoms): from 13 s (294 k-points, 5 steps) to 18 s (100 k-points, spin-polarised, 6 steps) on 4 vCPUs (AMD EPYC), summing to 47 s.", "r²SCAN single point (8 atoms, 64 k-points, spin-polarised): 17 s on 4 vCPUs (AMD EPYC).", "r²SCAN single point (32 atoms, 128 k-points, spin-polarised, light settings): 74 s on 16 vCPUs (AMD EPYC).", "r²SCAN single point with band energies, 3 runs (16 atoms, 147 k-points, spin-polarised): from 11 s (bands at 18 k-points) to 29 s (bands at 94 k-points) on 16 vCPUs (AMD EPYC), summing to 51 s.", "Together these used 94 vCPU-minutes."]}}